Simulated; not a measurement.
{"formula": "RbZnIF2", "space_group": "Cmcm", "property": "orbital make-up of the electronic states", "method": {"name": "r²SCAN+rVV10, with Löwdin's projections of the states", "program": "our DFT code", "known_error": "In our tests on 61 crystals, our DFT code and VASP agreed within 0.05 eV on a centre and 1 point on a share nine times in ten, but another choice of orbitals often changes a share by 10 to 60% of itself, and typically moves a centre by 0.1 eV, or by 0.3 for an early metal's d and 0.7 for a metal's p."}, "notes": ["Our DFT code projects the states on free atoms' orbitals, made orthogonal by Löwdin's method, and our own script averages over energy, so counts and shares are approximate.", "A shell's centre is the mean energy of the middle 80% of its filled states, over all its element's atoms, and its marks are the means around their 10% and 90% points. Its count includes its share of the bonds, so a formally empty shell has one too.", "What a shell has below the lowest energy that is counted, as in the 2s bands of N, O and F, is left out, so its count can be short.", "In our tests against measurement (in arXiv:1505.05245 and arXiv:2007.11150), r²SCAN put the d states of Zn and Cd 1.6 to 3.2 eV too high.", "Energies are from the valence-band top, and states are counted down to −12 eV, or −17 for Rb 4p and Zn 3d. A shell may have gaps between its marks, so its centre is a mean and needn't be a level. Weight in a distant band can pull a mark far out, and the centre too.", "The shares of the highest filled and the lowest empty state are means over any states that are degenerate with them. Those within 0.3 eV can differ, since a flatter band nearby can outweigh that state.", "These states are calculated without spin–orbit coupling, which would split I 5p and Rb 4p.", "The remaining notes are on the crystal's structure and ground state.", "The gap of a halide in r²SCAN+rVV10 is typically 25 to 35% too narrow, by our tests.", "With spin–orbit coupling a gap in r²SCAN+rVV10 is usually too narrow, so it needn't be nearer the real one than the gap without."], "caution": "Some of these results are doubtful; see the notes after them.", "structure": {"cell": {"a": 6.7, "b": 13.595, "c": 5.688}, "sites": [["Rb", "4c", 0, 0.1081, 0.25], ["Zn", "4c", 0, 0.5396, 0.25], ["I", "4c", 0, 0.7291, 0.25], ["F", "8e", 0.3041, 0, 0]], "relaxed_in": "r²SCAN+rVV10", "starting_structure": "a calculated one from the Alexandria database"}, "values": {"filled_shells": {"Rb 4p": {"electrons_per_atom": 6.0, "centre_eV": -9.53, "lower_mark_eV": -9.6, "upper_mark_eV": -9.4}, "Zn 3d": {"electrons_per_atom": 10.0, "centre_eV": -5.14, "lower_mark_eV": -6.2, "upper_mark_eV": -3.0}, "I 5p": {"electrons_per_atom": 5.6, "centre_eV": -0.9, "lower_mark_eV": -2.2, "upper_mark_eV": -0.2}, "F 2p": {"electrons_per_atom": 5.8, "centre_eV": -4.04, "lower_mark_eV": -6.1, "upper_mark_eV": -2.4}}, "shares_within_0.3_eV_of_the_valence_band_top_percent": {"I 5p": 97, "F 2p": 1, "Zn 3d": 1, "the rest": 1}, "shares_within_0.3_eV_of_the_conduction_band_bottom_percent": {"I 5p": 6, "F 2p": 4, "the rest": 90}, "shares_of_the_highest_filled_state_percent": {"I 5p": 98, "Zn 3d": 1, "F 2p": 1, "the rest": 1}, "shares_of_the_lowest_empty_state_percent": {"I 5p": 4, "F 2p": 3, "the rest": 93}}, "ground_state": {"method": "r²SCAN+rVV10", "program": "our DFT code", "energy_above_hull_meV_per_atom": 82, "magnetic_order": "none"}, "notes_on_the_results": {"notes": ["The highest energy at which Rb 4p holds most of the states is −9.33 eV, and the next band begins 2.80 eV above that.", "The rest of the states lies in shells that aren't named, such as most elements' outer s, or in no orbital, as between the atoms. At the conduction-band bottom it is so large that the named shells are a poor description. Most metals' empty p shells aren't projected on, so their neighbours' counts and shares take in part of that weight."]}, "run_times": {"this_property": ["Our DFT code, r²SCAN+rVV10 single point with density of states (10 atoms, 80 k-points, 810-point k-mesh for the density of states): 33 s on 16 vCPUs (Intel Xeon)."]}}